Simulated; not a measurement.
{"material": "amorphous Hf₀.₆Al₀.₄O₁.₈ on Ge", "family": "amorphous insulators on silicon, germanium and other cubic channels", "design": {"channel": "Ge", "host": "Hf", "guest": "Al", "share": 0.4, "nitrogen": 0}, "what": "one periodic stack of amorphous Hf₀.₆Al₀.₄O₁.₈ and Ge(001), with two interfaces", "formula": "Al18Hf27Ge88O97", "method": "A stack is periodic, with two abrupt interfaces on Ge(001), and has no native oxide, interlayer, hydrogen or fixed charge. The insulator has just enough extra anions to take the electrons of the faces' cut bonds. The insulator was melted and quenched between the faces by the learned potential PET-MAD, with every mass set to 25 u, under restraints that keep the channel whole, its back bonds free of anions, the anions apart and the film unpolarised. Then r²SCAN relaxed it for up to about eight steps at one k-point, with the channel's inner planes held, and lined up the two sides by the potentials at their atoms. The insulator's edges are medians over 6 cells of the glass alone, which PET-MAD quenched and r²SCAN relaxed. They are from PBE0 with 1/ε∞ of exact exchange, in one snapshot of PET-MAD's zero-point and 300 K vibrations. The channel's edges are HSE06's at r²SCAN's lattice, with the valence edge raised as spin–orbit coupling raises r²SCAN's. The code is our DFT code, but for the channel's lattice and spin–orbit shift and the glass's ε∞, which are VASP's.", "check_against_measurements": {"summary": "This method failed its check, against internal photoemission from one group on 12 channels and photoemission from seven groups on silicon. Between channels, a change in the insulator's conduction edge over the channel's valence edge was 0.68 eV off (root mean square), where 0.5 was allowed and predicting no change gives 0.70. A change of insulator was 0.69 eV off for electrons, against 0.64, and 0.87 for holes, against 0.92. Without silica, both were about twice as far off as predicting no change. Against internal photoemission, the conduction edges of insulators other than silica lay 0.5 eV too low on silicon, on average, and 0.5 eV too high on germanium. Barriers for holes were 0.7 eV too high on average, and Al₂O₃'s and HfO₂'s on silicon 0.9 to 2.3 eV too high. Nine of the alloy channels weren't compared, SiGe among them. The channel's gap, which the barrier for electrons subtracts, is unchecked, as are the density, the permittivity and the bonds.", "properties": {}}, "caveats": ["The potential feels no long-range field, and it sets where the ions near the interface end up, and so the interface's dipole. Melting eight pairs again in r²SCAN moved their mean barriers by up to 0.7 eV, and the standard errors leave that out.", "A stack has a gap if r²SCAN gives it over 0.3 eV at its one k-point. The others are averaged in, and the mean is unsound if they are the majority.", "By our own rule, a cell is partly crystallised if its cations' strongest Bragg peak is over half a perfect crystal's. Glassy ones have 0.15 to 0.4 of it, and some lie between.", "The hybrid's gaps of these glasses can miss those of real films by about 2 eV either way. Silica's is 9.9 eV against a measured 8.9 (Afanas'ev and Stesmans, 2000)."], "against_photoemission": "This very pair wasn't compared. In the check's HfO₂ on Ge, the insulator's conduction edge over the channel's valence edge is 0.52 eV above one group's measured value, and the barrier for holes is within 0.1 eV of what follows from that group's gap of the insulator. This design may miss by another amount.", "this_stack": {"electron_barrier_ev": 2.607, "hole_barrier_ev": 3.364, "r2scan_gap_at_one_k_point_ev": 0.897}, "mean_of_all_stacks": {"electron_barrier_ev": 2.823, "hole_barrier_ev": 3.141, "percent_with_a_gap": 100.0}, "partly_crystallised": false, "strongest_bragg_peak_of_the_cations": 0.333, "mean_atom_of_the_channel_faces": {"bonds_to_insulator_anions": 2.0, "bonds_to_insulator_cations": 0.125, "bonds_along_the_face": 0.0, "share_with_under_four_bonds": 0.0}, "largest_force_left_ev_angstrom": 0.064, "quench_ps": 13.8, "structure_from_learned_potential": {"lattice_angstrom": [[11.361, 0.0, 0.0], [0.0, 11.361, 0.0], [0.0, 0.0, 30.655]], "sites_fractional": [["Ge", 0.9888, 0.9778, 0.4589], ["Ge", 0.2756, 0.2692, 0.4618], ["Ge", 0.9794, 0.5134, 0.4731], ["Ge", 0.2759, 0.7742, 0.4673], ["Ge", 0.4777, 0.9917, 0.4633], ["Ge", 0.7873, 0.2838, 0.4643], ["Ge", 0.4905, 0.4829, 0.4563], ["Ge", 0.7789, 0.7719, 0.4511], ["Ge", 0.1236, 0.3908, 0.4247], ["Ge", 0.3736, 0.1239, 0.4144], ["Ge", 0.1345, 0.8718, 0.4168], ["Ge", 0.3748, 0.6307, 0.418], ["Ge", 0.6309, 0.3676, 0.4158], ["Ge", 0.8772, 0.1269, 0.4185], ["Ge", 0.6241, 0.8876, 0.4174], ["Ge", 0.8898, 0.6271, 0.4123], ["Ge", 0.0067, 0.2559, 0.3741], ["Ge", 0.2486, 0.0008, 0.3698], ["Ge", 0.0095, 0.7551, 0.3689], ["Ge", 0.2491, 0.5035, 0.3729], ["Ge", 0.502, 0.2484, 0.3702], ["Ge", 0.7514, 0.0071, 0.3709], ["Ge", 0.5035, 0.7532, 0.3719], ["Ge", 0.7521, 0.5014, 0.3707], ["Ge", 0.125, 0.125, 0.3243], ["Ge", 0.375, 0.375, 0.3243], ["Ge", 0.125, 0.625, 0.3243], ["Ge", 0.375, 0.875, 0.3243], ["Ge", 0.625, 0.125, 0.3243], ["Ge", 0.875, 0.375, 0.3243], ["Ge", 0.625, 0.625, 0.3243], ["Ge", 0.875, 0.875, 0.3243], ["Ge", 0.0, 0.0, 0.278], ["Ge", 0.25, 0.25, 0.278], ["Ge", 0.0, 0.5, 0.278], ["Ge", 0.25, 0.75, 0.278], ["Ge", 0.5, 0.0, 0.278], ["Ge", 0.75, 0.25, 0.278], ["Ge", 0.5, 0.5, 0.278], ["Ge", 0.75, 0.75, 0.278], ["Ge", 0.125, 0.375, 0.2316], ["Ge", 0.375, 0.125, 0.2316], ["Ge", 0.125, 0.875, 0.2316], ["Ge", 0.375, 0.625, 0.2316], ["Ge", 0.625, 0.375, 0.2316], ["Ge", 0.875, 0.125, 0.2316], ["Ge", 0.625, 0.875, 0.2316], ["Ge", 0.875, 0.625, 0.2316], ["Ge", 0.0, 0.25, 0.1853], ["Ge", 0.25, 0.0, 0.1853], ["Ge", 0.0, 0.75, 0.1853], ["Ge", 0.25, 0.5, 0.1853], ["Ge", 0.5, 0.25, 0.1853], ["Ge", 0.75, 0.0, 0.1853], ["Ge", 0.5, 0.75, 0.1853], ["Ge", 0.75, 0.5, 0.1853], ["Ge", 0.125, 0.125, 0.139], ["Ge", 0.375, 0.375, 0.139], ["Ge", 0.125, 0.625, 0.139], ["Ge", 0.375, 0.875, 0.139], ["Ge", 0.625, 0.125, 0.139], ["Ge", 0.875, 0.375, 0.139], ["Ge", 0.625, 0.625, 0.139], ["Ge", 0.875, 0.875, 0.139], ["Ge", 0.9997, 0.0043, 0.0919], ["Ge", 0.252, 0.2513, 0.0877], ["Ge", 0.0056, 0.4959, 0.092], ["Ge", 0.2586, 0.743, 0.0923], ["Ge", 0.4878, 0.0085, 0.0935], ["Ge", 0.7525, 0.2542, 0.0929], ["Ge", 0.5015, 0.4992, 0.0879], ["Ge", 0.7446, 0.7529, 0.0924], ["Ge", 0.1294, 0.3777, 0.0396], ["Ge", 0.3824, 0.1316, 0.0389], ["Ge", 0.1404, 0.8823, 0.0513], ["Ge", 0.3802, 0.6267, 0.0386], ["Ge", 0.6359, 0.3742, 0.0428], ["Ge", 0.8842, 0.1413, 0.0459], ["Ge", 0.6062, 0.8776, 0.0508], ["Ge", 0.8754, 0.6237, 0.0503], ["Ge", 0.9895, 0.2737, 0.9904], ["Ge", 0.2692, 0.9794, 0.9974], ["Ge", 0.0217, 0.7413, 0.0123], ["Ge", 0.2362, 0.5204, 0.9896], ["Ge", 0.545, 0.2273, 0.993], ["Ge", 0.7293, 0.0201, 0.0162], ["Ge", 0.4845, 0.7796, 0.9932], ["Ge", 0.7834, 0.4873, 0.9989], ["O", 0.7729, 0.9226, 0.6353], ["Hf", 0.1706, 0.4746, 0.7097], ["Hf", 0.0248, 0.9298, 0.7324], ["Hf", 0.0377, 0.1819, 0.6823], ["O", 0.5127, 0.5646, 0.6907], ["O", 0.3552, 0.858, 0.8513], ["O", 0.5942, 0.8704, 0.7915], ["O", 0.2565, 0.6291, 0.6998], ["Al", 0.2452, 0.765, 0.7317], ["Al", 0.2013, 0.1884, 0.5724], ["O", 0.8783, 0.4049, 0.4506], ["O", 0.8968, 0.857, 0.4807], ["O", 0.3564, 0.0415, 0.7697], ["O", 0.3447, 0.1304, 0.5936], ["O", 0.7001, 0.7341, 0.722], ["Al", 0.6033, 0.3354, 0.5924], ["O", 0.3244, 0.4197, 0.6753], ["O", 0.8447, 0.6083, 0.772], ["O", 0.994, 0.7947, 0.9569], ["O", 0.202, 0.8963, 0.7017], ["O", 0.5397, 0.737, 0.5655], ["O", 0.7382, 0.5757, 0.9559], ["O", 0.0631, 0.2726, 0.5728], ["O", 0.7302, 0.2715, 0.9046], ["O", 0.2035, 0.1688, 0.6597], ["O", 0.2621, 0.2384, 0.5199], ["Hf", 0.673, 0.6677, 0.9075], ["O", 0.2015, 0.0439, 0.8583], ["O", 0.5491, 0.7387, 0.9438], ["Al", 0.8743, 0.8928, 0.9462], ["O", 0.5438, 0.6296, 0.7723], ["O", 0.5407, 0.3221, 0.8486], ["Al", 0.3726, 0.5683, 0.6671], ["O", 0.5218, 0.3371, 0.6409], ["Hf", 0.885, 0.839, 0.8512], ["O", 0.1334, 0.4983, 0.8505], ["Al", 0.599, 0.3464, 0.9021], ["O", 0.3692, 0.5448, 0.8469], ["O", 0.8754, 0.8564, 0.699], ["O", 0.0311, 0.9035, 0.8804], ["O", 0.1877, 0.7014, 0.8931], ["O", 0.3944, 0.0506, 0.6701], ["O", 0.8444, 0.5789, 0.6608], ["O", 0.2646, 0.3333, 0.5956], ["O", 0.1157, 0.6312, 0.981], ["O", 0.1073, 0.9341, 0.7922], ["Hf", 0.879, 0.2724, 0.5796], ["Hf", 0.5241, 0.5079, 0.829], ["O", 0.3088, 0.8664, 0.6082], ["O", 0.0195, 0.7286, 0.828], ["O", 0.7705, 0.2182, 0.8138], ["Hf", 0.7247, 0.0096, 0.7835], ["O", 0.0029, 0.5218, 0.7133], ["O", 0.2584, 0.7483, 0.7897], ["O", 0.0994, 0.1021, 0.7378], ["O", 0.795, 0.6698, 0.8485], ["Al", 0.5416, 0.7065, 0.7149], ["O", 0.7351, 0.9363, 0.5384], ["Al", 0.1114, 0.3949, 0.6062], ["O", 0.3805, 0.8823, 0.4837], ["O", 0.5711, 0.5436, 0.4983], ["O", 0.5722, 0.6876, 0.8459], ["O", 0.2155, 0.4314, 0.7664], ["Hf", 0.2041, 0.0829, 0.7948], ["Hf", 0.3664, 0.2436, 0.6507], ["O", 0.8117, 0.283, 0.5198], ["Hf", 0.4404, 0.7811, 0.8051], ["Hf", 0.8147, 0.1397, 0.8821], ["Al", 0.0156, 0.0097, 0.5592], ["Al", 0.7108, 0.8691, 0.6877], ["Al", 0.3573, 0.3596, 0.5434], ["O", 0.8951, 0.0974, 0.5753], ["O", 0.1806, 0.0158, 0.9533], ["O", 0.0242, 0.9987, 0.6628], ["Al", 0.6202, 0.2648, 0.8042], ["O", 0.8857, 0.0604, 0.7607], ["O", 0.6511, 0.9891, 0.7178], ["O", 0.6131, 0.4996, 0.8874], ["O", 0.3697, 0.8751, 0.9753], ["O", 0.5806, 0.3924, 0.773], ["O", 0.9652, 0.5513, 0.5272], ["Al", 0.9307, 0.8796, 0.6392], ["O", 0.5689, 0.8063, 0.6653], ["O", 0.3919, 0.3719, 0.4806], ["O", 0.053, 0.0356, 0.5052], ["O", 0.7913, 0.8146, 0.908], ["O", 0.8859, 0.3857, 0.9762], ["O", 0.9521, 0.8751, 0.5751], ["Al", 0.2486, 0.5573, 0.8822], ["Hf", 0.234, 0.9881, 0.646], ["Hf", 0.4831, 0.0647, 0.7281], ["O", 0.2649, 0.4959, 0.9346], ["O", 0.8241, 0.8489, 0.7886], ["O", 0.899, 0.0377, 0.9275], ["Hf", 0.943, 0.2232, 0.7898], ["O", 0.2222, 0.7289, 0.518], ["O", 0.644, 0.1081, 0.9779], ["Hf", 0.5614, 0.3937, 0.7064], ["O", 0.725, 0.3794, 0.6955], ["O", 0.0455, 0.224, 0.9408], ["O", 0.1302, 0.2408, 0.8049], ["O", 0.4627, 0.2371, 0.7108], ["Hf", 0.9064, 0.6748, 0.7155], ["O", 0.4895, 0.2807, 0.5576], ["O", 0.9618, 0.5906, 0.9008], ["O", 0.8032, 0.6972, 0.5772], ["O", 0.9557, 0.2886, 0.7277], ["O", 0.7013, 0.2148, 0.593], ["O", 0.5853, 0.1304, 0.7794], ["O", 0.0925, 0.3608, 0.6637], ["O", 0.1418, 0.0478, 0.5875], ["Hf", 0.7263, 0.034, 0.5884], ["O", 0.7463, 0.7148, 0.5028], ["Hf", 0.0794, 0.0728, 0.9057], ["O", 0.8962, 0.2375, 0.6476], ["Hf", 0.8907, 0.4058, 0.6783], ["O", 0.3388, 0.5114, 0.5456], ["Al", 0.8336, 0.8188, 0.5391], ["O", 0.672, 0.4666, 0.5805], ["O", 0.5089, 0.3025, 0.9453], ["O", 0.4147, 0.7883, 0.7335], ["Hf", 0.4803, 0.8386, 0.611], ["Hf", 0.6519, 0.6156, 0.5482], ["O", 0.9678, 0.4014, 0.8081], ["O", 0.7673, 0.9946, 0.8487], ["O", 0.0591, 0.7533, 0.7343], ["O", 0.3811, 0.6542, 0.621], ["Al", 0.4702, 0.1188, 0.5604], ["Al", 0.1275, 0.3933, 0.8101], ["O", 0.9373, 0.4306, 0.6094], ["Hf", 0.7032, 0.712, 0.7915], ["Hf", 0.9533, 0.5699, 0.8374], ["Al", 0.0635, 0.6762, 0.927], ["O", 0.9973, 0.7387, 0.6416], ["O", 0.97, 0.1562, 0.8546], ["O", 0.5449, 0.0061, 0.5922], ["O", 0.8098, 0.899, 0.9958], ["Hf", 0.1821, 0.8338, 0.8441], ["O", 0.5077, 0.0811, 0.5077], ["Hf", 0.264, 0.6411, 0.5722], ["Hf", 0.9379, 0.6116, 0.6037], ["O", 0.1287, 0.5528, 0.5991]]}, "structure_after_r2scan": {"lattice_angstrom": [[11.361, 0.0, 0.0], [0.0, 11.361, 0.0], [0.0, 0.0, 30.655]], "sites_fractional": [["Ge", 0.982, 0.9726, 0.4602], ["Ge", 0.2689, 0.2629, 0.4613], ["Ge", 0.9724, 0.5112, 0.4742], ["Ge", 0.2696, 0.7682, 0.4676], ["Ge", 0.4709, 0.9853, 0.464], ["Ge", 0.7811, 0.2781, 0.4638], ["Ge", 0.4823, 0.4764, 0.4567], ["Ge", 0.7714, 0.767, 0.4515], ["Ge", 0.1191, 0.3872, 0.4258], ["Ge", 0.3706, 0.1193, 0.4149], ["Ge", 0.1289, 0.8689, 0.418], ["Ge", 0.3705, 0.6264, 0.4185], ["Ge", 0.6253, 0.3647, 0.4164], ["Ge", 0.8744, 0.1236, 0.4189], ["Ge", 0.6198, 0.885, 0.4184], ["Ge", 0.8849, 0.6252, 0.4129], ["Ge", 0.0038, 0.2532, 0.3739], ["Ge", 0.2449, 0.9972, 0.3697], ["Ge", 0.0059, 0.7523, 0.3687], ["Ge", 0.2455, 0.5, 0.3726], ["Ge", 0.4988, 0.2456, 0.3698], ["Ge", 0.7483, 0.0038, 0.3709], ["Ge", 0.5003, 0.7502, 0.3718], ["Ge", 0.749, 0.4979, 0.3709], ["Ge", 0.125, 0.125, 0.3243], ["Ge", 0.375, 0.375, 0.3243], ["Ge", 0.125, 0.625, 0.3243], ["Ge", 0.375, 0.875, 0.3243], ["Ge", 0.625, 0.125, 0.3243], ["Ge", 0.875, 0.375, 0.3243], ["Ge", 0.625, 0.625, 0.3243], ["Ge", 0.875, 0.875, 0.3243], ["Ge", 0.0, 0.0, 0.278], ["Ge", 0.25, 0.25, 0.278], ["Ge", 0.0, 0.5, 0.278], ["Ge", 0.25, 0.75, 0.278], ["Ge", 0.5, 0.0, 0.278], ["Ge", 0.75, 0.25, 0.278], ["Ge", 0.5, 0.5, 0.278], ["Ge", 0.75, 0.75, 0.278], ["Ge", 0.125, 0.375, 0.2316], ["Ge", 0.375, 0.125, 0.2316], ["Ge", 0.125, 0.875, 0.2316], ["Ge", 0.375, 0.625, 0.2316], ["Ge", 0.625, 0.375, 0.2316], ["Ge", 0.875, 0.125, 0.2316], ["Ge", 0.625, 0.875, 0.2316], ["Ge", 0.875, 0.625, 0.2316], ["Ge", 0.0, 0.25, 0.1853], ["Ge", 0.25, 0.0, 0.1853], ["Ge", 0.0, 0.75, 0.1853], ["Ge", 0.25, 0.5, 0.1853], ["Ge", 0.5, 0.25, 0.1853], ["Ge", 0.75, 0.0, 0.1853], ["Ge", 0.5, 0.75, 0.1853], ["Ge", 0.75, 0.5, 0.1853], ["Ge", 0.125, 0.125, 0.139], ["Ge", 0.375, 0.375, 0.139], ["Ge", 0.125, 0.625, 0.139], ["Ge", 0.375, 0.875, 0.139], ["Ge", 0.625, 0.125, 0.139], ["Ge", 0.875, 0.375, 0.139], ["Ge", 0.625, 0.625, 0.139], ["Ge", 0.875, 0.875, 0.139], ["Ge", 0.0, 0.003, 0.0926], ["Ge", 0.252, 0.2501, 0.0887], ["Ge", 0.0051, 0.4956, 0.0922], ["Ge", 0.2576, 0.7428, 0.0926], ["Ge", 0.488, 0.0062, 0.0937], ["Ge", 0.7536, 0.2524, 0.0934], ["Ge", 0.5013, 0.4978, 0.0888], ["Ge", 0.7451, 0.751, 0.0933], ["Ge", 0.1269, 0.3732, 0.0404], ["Ge", 0.378, 0.1274, 0.0394], ["Ge", 0.1362, 0.8786, 0.0511], ["Ge", 0.3784, 0.6244, 0.0392], ["Ge", 0.6335, 0.3707, 0.0438], ["Ge", 0.8827, 0.1364, 0.0462], ["Ge", 0.6065, 0.8732, 0.0518], ["Ge", 0.8716, 0.6206, 0.0502], ["Ge", 0.9868, 0.268, 0.9919], ["Ge", 0.2649, 0.9749, 0.9981], ["Ge", 0.0181, 0.7362, 0.0133], ["Ge", 0.2316, 0.5168, 0.9914], ["Ge", 0.542, 0.2215, 0.9954], ["Ge", 0.7291, 0.0145, 0.0173], ["Ge", 0.4831, 0.7768, 0.9952], ["Ge", 0.7811, 0.481, 0.0001], ["O", 0.7579, 0.9117, 0.636], ["Hf", 0.1562, 0.4634, 0.7093], ["Hf", 0.0066, 0.9198, 0.7341], ["Hf", 0.0231, 0.171, 0.6827], ["O", 0.4971, 0.5531, 0.6922], ["O", 0.3454, 0.839, 0.8536], ["O", 0.5821, 0.8572, 0.7934], ["O", 0.2418, 0.6186, 0.7008], ["Al", 0.228, 0.7545, 0.7327], ["Al", 0.1881, 0.1788, 0.5715], ["O", 0.8638, 0.4078, 0.4557], ["O", 0.8877, 0.852, 0.4819], ["O", 0.3438, 0.0286, 0.7703], ["O", 0.3303, 0.1195, 0.5943], ["O", 0.6857, 0.7225, 0.7231], ["Al", 0.5904, 0.3265, 0.5931], ["O", 0.3102, 0.4095, 0.6751], ["O", 0.8336, 0.597, 0.7727], ["O", 0.9877, 0.7845, 0.9579], ["O", 0.1888, 0.8887, 0.7037], ["O", 0.529, 0.7269, 0.5672], ["O", 0.7332, 0.567, 0.9569], ["O", 0.049, 0.2622, 0.5724], ["O", 0.7237, 0.2612, 0.9061], ["O", 0.1936, 0.1578, 0.6646], ["O", 0.2511, 0.2302, 0.5195], ["Hf", 0.6664, 0.6573, 0.9084], ["O", 0.1917, 0.0261, 0.8583], ["O", 0.5473, 0.7319, 0.9461], ["Al", 0.8709, 0.885, 0.9457], ["O", 0.532, 0.6175, 0.7737], ["O", 0.5337, 0.3115, 0.8502], ["Al", 0.3578, 0.5583, 0.6677], ["O", 0.5095, 0.3268, 0.6418], ["Hf", 0.8758, 0.8283, 0.8514], ["O", 0.1263, 0.4872, 0.851], ["Al", 0.5929, 0.3364, 0.9035], ["O", 0.361, 0.5396, 0.8476], ["O", 0.8595, 0.8445, 0.6997], ["O", 0.0186, 0.8934, 0.883], ["O", 0.177, 0.6907, 0.8944], ["O", 0.3838, 0.0367, 0.6708], ["O", 0.8315, 0.5678, 0.661], ["O", 0.2493, 0.3209, 0.5962], ["O", 0.1085, 0.6233, 0.9829], ["O", 0.0903, 0.9237, 0.7936], ["Hf", 0.8643, 0.2618, 0.5795], ["Hf", 0.5154, 0.4962, 0.8301], ["O", 0.2948, 0.8563, 0.6095], ["O", 0.0098, 0.7166, 0.8301], ["O", 0.7617, 0.2096, 0.8145], ["Hf", 0.7094, 0.996, 0.7842], ["O", 0.9892, 0.5104, 0.7137], ["O", 0.2434, 0.7399, 0.7908], ["O", 0.0782, 0.0954, 0.7408], ["O", 0.7874, 0.659, 0.8497], ["Al", 0.528, 0.6946, 0.716], ["O", 0.7219, 0.9244, 0.5395], ["Al", 0.0971, 0.384, 0.6061], ["O", 0.3737, 0.8759, 0.4845], ["O", 0.5557, 0.5334, 0.5012], ["O", 0.5657, 0.6743, 0.8471], ["O", 0.2004, 0.4197, 0.7658], ["Hf", 0.1911, 0.0705, 0.7952], ["Hf", 0.3524, 0.2341, 0.6509], ["O", 0.7963, 0.2666, 0.5199], ["Hf", 0.4271, 0.7655, 0.8057], ["Hf", 0.8059, 0.13, 0.8817], ["Al", 0.0026, 0.0011, 0.561], ["Al", 0.6957, 0.8571, 0.6881], ["Al", 0.3456, 0.3498, 0.5434], ["O", 0.8812, 0.0866, 0.577], ["O", 0.1749, 0.0061, 0.9535], ["O", 0.008, 0.9883, 0.6646], ["Al", 0.6105, 0.2544, 0.8049], ["O", 0.8697, 0.0471, 0.7615], ["O", 0.6364, 0.9763, 0.7189], ["O", 0.6047, 0.4893, 0.889], ["O", 0.3699, 0.8735, 0.9775], ["O", 0.5689, 0.381, 0.7738], ["O", 0.9614, 0.5511, 0.5289], ["Al", 0.916, 0.869, 0.6399], ["O", 0.5541, 0.7945, 0.6664], ["O", 0.3831, 0.3654, 0.4813], ["O", 0.0434, 0.0282, 0.5077], ["O", 0.7849, 0.8051, 0.909], ["O", 0.8848, 0.381, 0.978], ["O", 0.9398, 0.8659, 0.5764], ["Al", 0.2399, 0.5485, 0.8831], ["Hf", 0.2222, 0.9781, 0.6476], ["Hf", 0.4702, 0.0552, 0.7287], ["O", 0.2574, 0.4901, 0.9362], ["O", 0.8132, 0.8367, 0.7891], ["O", 0.8912, 0.0322, 0.9281], ["Hf", 0.9346, 0.2103, 0.7893], ["O", 0.2163, 0.72, 0.5183], ["O", 0.6399, 0.1024, 0.9805], ["Hf", 0.5476, 0.3828, 0.7068], ["O", 0.7114, 0.3689, 0.6967], ["O", 0.0416, 0.2148, 0.9427], ["O", 0.1238, 0.2294, 0.8071], ["O", 0.4486, 0.2267, 0.7117], ["Hf", 0.8935, 0.6629, 0.7156], ["O", 0.4756, 0.2706, 0.5593], ["O", 0.9536, 0.5765, 0.9025], ["O", 0.7919, 0.6883, 0.5778], ["O", 0.9409, 0.2787, 0.7279], ["O", 0.6874, 0.205, 0.5942], ["O", 0.5733, 0.1198, 0.781], ["O", 0.0775, 0.3491, 0.6636], ["O", 0.1268, 0.0417, 0.5903], ["Hf", 0.7121, 0.0232, 0.5888], ["O", 0.7374, 0.7048, 0.5027], ["Hf", 0.071, 0.0638, 0.9063], ["O", 0.8824, 0.2271, 0.6479], ["Hf", 0.8763, 0.3948, 0.6783], ["O", 0.3258, 0.5003, 0.5477], ["Al", 0.8231, 0.8088, 0.5393], ["O", 0.6608, 0.4577, 0.5818], ["O", 0.5047, 0.2961, 0.9477], ["O", 0.4008, 0.7741, 0.7351], ["Hf", 0.4664, 0.828, 0.612], ["Hf", 0.6416, 0.6071, 0.5488], ["O", 0.9585, 0.3885, 0.8093], ["O", 0.7576, 0.9836, 0.8492], ["O", 0.0455, 0.7437, 0.7353], ["O", 0.3669, 0.6454, 0.6221], ["Al", 0.4572, 0.1085, 0.5616], ["Al", 0.1178, 0.3814, 0.8108], ["O", 0.9234, 0.4199, 0.6089], ["Hf", 0.6924, 0.6998, 0.7924], ["Hf", 0.9446, 0.5575, 0.839], ["Al", 0.0542, 0.6643, 0.9283], ["O", 0.9827, 0.7281, 0.6425], ["O", 0.9625, 0.1451, 0.855], ["O", 0.5311, 0.9957, 0.5937], ["O", 0.811, 0.895, 0.9962], ["Hf", 0.1717, 0.8241, 0.8455], ["O", 0.4977, 0.0729, 0.5093], ["Hf", 0.2513, 0.6312, 0.5728], ["Hf", 0.9264, 0.6011, 0.6034], ["O", 0.1171, 0.542, 0.6008]]}, "definitions": "The barrier for holes is the channel's valence edge less the insulator's, and that for electrons is the insulator's conduction edge less the channel's. By our own rule, the glass's valence edge passes over one filled level for every 20 anions, which in oxides usually puts it 0.2 to 0.7 eV under the highest, and with nitrogen can put it further. Its conduction edge passes over up to as many empty levels that are spread over fewer than ten atoms.", "run_times": ["r²SCAN and HSE06 on the channel's crystal in our DFT code (8 atoms): 44 s on 16 vCPUs (Intel Xeon).", "melt, quench and vibrations of the glass with PET-MAD, 6 runs (112 atoms): 1,629 to 2,533 s each on 4 vCPUs (AMD EPYC).", "r²SCAN relaxation of the glass in our DFT code, 6 runs (112 atoms): 223 to 724 s each on 16 vCPUs (AMD EPYC, Intel Xeon).", "levels of the glass in our DFT code, once with HSE06 and twice with dielectric-dependent PBE0, 6 runs (112 atoms): 414 to 774 s each on 16 vCPUs (AMD EPYC, Intel Xeon).", "melt and quench of the insulator on the channel with PET-MAD, 10 runs (230 atoms): 593 to 1,357 s each on 16 vCPUs (AMD EPYC, Intel Xeon).", "r²SCAN relaxation of the stack in our DFT code, 10 runs (230 atoms): 301 to 715 s each on 16 vCPUs (AMD EPYC, Intel Xeon)."]}